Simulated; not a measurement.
{"formula": "Mg3Al2Si3O12", "space_group": "Ia-3d", "property": "the electronic and static permittivities, Born charges and optical vibrations at Γ", "method": {"name": "the dielectric response, starting from the crystal as relaxed in RPBE", "program": "our DFT code", "run_in": "RPBE", "as_run": ["Our DFT code calculated the response to a field and the vibrations at Γ by perturbation theory in RPBE, for the relaxed crystal."], "by_quantity": ["birefringence: RPBE, of the electrons alone, at long wavelengths; in size", "refractive index: RPBE, of the electrons alone, at long wavelengths"], "in_general": "Perturbation theory gives the electronic permittivity and, except in most magnets, the Born charges. Where it can't take the ground state's functional, another stands in. Harmonic vibrations give the ions' part. Against measurements, r²SCAN's electronic permittivity was typically 5% off (HSE06's 2%), at worst 31% high or 66% low, and the top frequency 3%. Across 120 crystals, r²SCAN's static permittivity was typically 4% off below 20, and 21% above. Our DFT code gives the electrons' response and force constants. A repeat uses VASP. Our own scripts take slopes where runs give only forces or Berry phases, impose symmetry and sum rules, find the modes, and apply Gonze and Lee's formulas."}, "notes": ["Our DFT code calculated the response to a field and the vibrations at Γ by perturbation theory in RPBE, for the relaxed crystal."], "structure": {"cell": {"a": 11.674}, "sites": [["Mg", "24c", 0.125, 0, 0.25], ["Al", "16a", 0, 0, 0], ["Si", "24d", 0.375, 0, 0.25], ["O", "96h", 0.0327, 0.5493, 0.3464]], "relaxed_in": "RPBE", "starting_structure": "a measured one from the Crystallography Open Database"}, "values": {"electronic_permittivity": 3.09, "static_permittivity": 17.8, "refractive_index": 1.758, "birefringence": 0, "lowest_optical_vibration_at_Γ_in_cm⁻¹": 83, "highest_vibration_at_Γ_without_the_longitudinal_shift_in_cm⁻¹": 1001, "highest_vibration_at_Γ_with_the_longitudinal_shift_in_cm⁻¹": 1001}, "notes_on_the_results": {"notes": ["Electronic permittivity ε∞, with the ions held: 3.09. Well below the gap and above the vibrations, the mean gives a refractive index of 1.758.", "Born charges in e, as means over directions: Mg +2.30 (principal values +1.98, +2.45 and +2.47), Al +3.16 (principal values +2.74, +3.36 and +3.36), Si +3.05, O −1.86 (principal values −2.45, −1.59 and −1.54).", "Static permittivity, with the ions free and the cell held: 17.8. Of the 14.7 that the ions add to the mean, 7.24 comes from the vibration at 97 cm⁻¹ (kinetic energy 80% Mg), 2.42 from that at 172 cm⁻¹ (76% Mg and 15% O) and 1.54 from that at 421 cm⁻¹ (62% Al and 33% O). The polar vibrations' mean frequency, weighted by what each adds and taken over inverse squares, is 129 cm⁻¹.", "Optical vibrations at Γ, without the longitudinal shift, run from 83 to 1001 cm⁻¹, and number 237. The lowest one's kinetic energy is 83% Mg and 15% O, and the highest one's 61% O and 37% Si. With the field that a long polar wave brings, the polar vibrations reach 989 cm⁻¹ at most, so the highest frequency is still the 1001 of one that isn't polar."]}, "run_times": {"this_calculation": ["Our DFT code, RPBE DFPT Γ-point phonons, permittivity and Born charges with their ground state (80 atoms, 3×3×3 k-mesh, 3×3×3 k-mesh for the density and further k-points of its own for the field's response): 7.4 min on 16 vCPUs (Intel Xeon)."]}}